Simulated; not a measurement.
{"property": "adsorption energy", "adsorbate": "triazole", "adsorbate_name": "1,2,4-triazole", "adsorbate_formula": "C2H3N3", "surface": "α-cristobalite SiO₂(101) with 4.9 single silanols per nm²", "series": ["Adsorption of aromatic rings on α-cristobalite SiO₂(101) with 4.9 single silanols per nm², changing the ring", "Adsorption of triazole on hydroxylated crystalline oxides, changing the oxide", "Adsorption of triazole on the metals, nitrides and oxides that meet in selective deposition, changing the surface"], "definition": "The energy of the slab with one adsorbate, less those of the relaxed clean slab and the free adsorbate, so that a negative one means binding. It has no zero-point, thermal or spin–orbit term.", "method": "Plane-wave PAW DFT, with a dipole correction and Gaussian smearing of 0.01 eV, extrapolated to none. r²SCAN+rVV10 relaxed the slabs at a cutoff of 570 eV with the Γ point. rev-vdW-DF2, RPBE-D3, HSE06-D3 and ωB97M-V are self-consistent single points on those structures, at 510 eV (570 for ωB97M-V). D3 is the dftd3 library's, with zero damping for RPBE and Becke–Johnson damping for HSE06. The free adsorbate is in a box, at Γ. The DFT code's cutoffs are the middle of a smooth edge, and its single points have its search for lower electronic states. The slab's runs have no spin, and that with the adsorbate was tested for a magnetic state.", "slab": "The slab was cut from the bulk crystal, with two sheets of tetrahedra. Its lowest layers are held at the bulk's places, and their cut bonds are capped with H. Its top was annealed with the learned potential PET-MAD-S 1.6, and r²SCAN+rVV10 then chose among several forms. Its cell has 64 O, 32 Si and 16 H, and one adsorbate on one side, which is 0.61 per nm².", "search": "The learned potential PET-MAD with D3 and another learned potential proposed poses from 240 starts and 48 further moves. DFT took a few steps in 10 trials, and went on to relax 4. The search was for the whole molecule, and didn't look for its reactions, whose products may lie much lower. Starts were put in contact, so a barrier may lie between the gas and a structure here.", "known_errors": "Against 14 measured energies of small molecules on hydroxylated silica, r²SCAN+rVV10 failed our check. It missed them by 0.51 eV on average (95% of their mean), mostly binding too strongly, and changes between like cases by 0.30 eV (326%). The other methods' errors in the energies were 83% in rev-vdW-DF2, 78% in RPBE-D3, 101% in HSE06-D3 and 93% in ωB97M-V. All but one of those cases set a powder against the best site of a small patch of glass, which has deep hollows and strained Si. They leave out additions across a Si–O bond, by a rule made after the first results. On quartz, the one crystal, r²SCAN+rVV10's error was 5%. In 76 adsorptions of molecules on silicon and, less often, its oxide and nitride, mostly weak ones, the mean differences from our values corrected to CCSD(T) were 8% (0.05 eV) for r²SCAN+rVV10, 10% for rev-vdW-DF2, 12% for ωB97M-V, 15% for RPBE-D3 and 17% for HSE06-D3. In 70 random cases, two searches that were at least as thorough as this one differed by over 0.05 eV in five (by up to 1.2 eV, or about 50%), and in a sixth only one of them found a minimum with the molecule whole. So a lower structure is missed in a few per cent or more. In 25 cases, 1.3 to 2 times the area moved the energy by 0.02 eV on average (1%), and 0.19 at most. In 27 cases on nine crystalline faces, a slab half as thick again moved it by 0.01 eV on average (1%) and 0.08 at most, but on rutile TiO₂(110) the thickness moved it by up to 0.3 eV (12%).", "adsorption_energy_eV": {"r²SCAN+rVV10": -1.16, "rev-vdW-DF2": -1.11, "RPBE-D3": -0.99, "HSE06-D3": -1.21, "ωB97M-V": -1.12}, "agreement": "The 5 functionals agree on the sign. They span 0.22 eV, or 19% of r²SCAN+rVV10's value.", "log10_of_the_desorption_rate_per_s": {"about": "Only an estimate, which takes the binding energy for the barrier. Its prefactor of 1e16 per second is assumed, and could be off by two or three powers of ten. Each 0.1 eV of error in the energy is about another, and r²SCAN+rVV10 mostly binds too strongly, so the true rate is probably higher, and may lie outside the range. A reaction may come first.", "150 °C": {"r²SCAN+rVV10": 2, "range_over_the_functionals": [2, 4]}, "300 °C": {"r²SCAN+rVV10": 6, "range_over_the_functionals": [5, 7]}}, "in_r²SCAN+rVV10": {"geometry": {"about": "A bond here is a distance within 0.4 Å of the sum of two covalent radii, or 0.3 Å with H.", "binding": "No atom of it is within bonding distance of the surface. It donates 1 hydrogen bond and accepts 2 hydrogen bonds.", "hydrogen_bonds_ang": [{"surface O–H···N": 1.77}, {"surface O–H···N": 1.82}, {"adsorbate N–H···O": 1.95}], "height_of_its_lowest_C_over_the_outermost_O_ang": 1.25, "its_most_changed_bonds_free_and_adsorbed_ang": {"N–H": [[1.006, 1.019]], "C–N": [[1.345, 1.333], [1.318, 1.327], [1.359, 1.356], [1.322, 1.32]], "N–N": [[1.35, 1.351]]}, "largest_move_in_the_slab_but_for_H_ang": {"O": 0.33}, "shortest_distance_to_its_periodic_images_ang": 8.82}, "parts_of_the_energy_eV": {"straining_the_slab": 0.28, "straining_the_adsorbate": 0.03, "joining_the_two_in_those_shapes": -1.47}, "rVV10's_term_within_the_whole_eV": -0.23, "bader_charges_e": {"net_on_the_adsorbate's_atoms": 0.08, "at_its_closest_bonds_before_and_after": {"adsorbate N (which had bonds to 2 C)": [-1.18, -1.23], "surface H (which had bonds to 1 O)": [0.62, 0.64], "adsorbate N (which had bonds to 1 C and 1 N)": [-0.7, -0.74], "adsorbate H (which had bonds to 1 N)": [0.45, 0.52]}}, "dipole_of_the_free_adsorbate_debye": 2.85, "shift_of_the_vacuum_level_on_adsorption_eV": -0.28, "other_relaxed_structures": [{"binding": "No atom of it is within bonding distance of the surface. It donates 1 hydrogen bond and accepts 2 hydrogen bonds.", "energy_from_the_same_zero_eV": -1.08}, {"binding": "No atom of it is within bonding distance of the surface. It accepts 2 hydrogen bonds.", "energy_from_the_same_zero_eV": -1.04}], "structure": {"about": "In Å, from the slab's nearest atom, with z along the outward normal.", "cell_ang": [[12.857, 0.0, 0.0], [-2.052, 12.692, 0.0], [0.0, 0.0, 29.0]], "adsorbate": ["C -2.31 -1.09 1.07", "N -0.96 -1.12 0.97", "C -0.69 -2.42 0.91", "N -1.83 -3.12 0.97", "N -2.88 -2.28 1.07", "H -2.88 -0.17 1.12", "H 0.28 -2.88 0.80", "H -1.95 -4.12 0.84"], "nearest_atoms_of_the_slab": ["H 0.00 0.00 0.00", "H -4.49 -2.52 0.26", "O -1.48 -5.62 -0.31", "H -1.84 -6.51 -0.25", "O 0.43 0.47 -0.76", "O -5.25 -2.56 -0.37", "O -0.08 -3.98 -1.75", "Si -1.34 -5.00 -1.82", "O -3.79 -0.79 -1.74", "O -2.67 -4.15 -2.17", "O 1.07 -1.65 -2.26", "Si 0.24 -0.25 -2.20", "O -1.29 -0.67 -2.53", "Si 0.96 -3.19 -2.71", "Si -5.05 -1.81 -1.79", "H -5.34 -5.05 -0.58", "O -2.63 1.53 -2.29", "Si -2.76 -0.02 -2.71"]}}, "orbital_levels_from_the_vacuum_eV": {"about": "A thin slab's edges differ from a thick crystal's, and may be those of either face. An empty level within 1.2 eV of the vacuum is left out.", "r²SCAN+rVV10": {"clean_slab_over_the_whole_zone": {"highest_filled": -8.31, "lowest_empty": -1.59}, "free_adsorbate": {"highest_filled": -6.96}, "with_the_adsorbate_on_the_mesh": {"highest_filled": -7.75, "lowest_empty": -1.7, "shares_of_those_on_the_adsorbate": [0.92, 0.95]}}, "HSE06": {"clean_slab_over_the_whole_zone": {"highest_filled": -9.17, "lowest_empty": -1.4}, "free_adsorbate": {"highest_filled": -7.57}, "with_the_adsorbate_on_the_mesh": {"highest_filled": -8.31, "lowest_empty": -1.22, "shares_of_those_on_the_adsorbate": [0.95, 0.94]}}}, "runs_below": "They are those on the slab with its adsorbate, and any that ran out of memory. The references' had like inputs, and are left out with their warnings. The first steps were stopped after six on purpose, which the DFT code can call a failure.", "run_times": ["relaxations with a learned potential, and not DFT (120 atoms): 59 s on one shared H100.", "search for poses with the learned potential PET-MAD-S 1.6.0 and D3 (120 atoms): 1,511 s on 16 vCPUs (AMD EPYC).", "r²SCAN+rVV10 first steps from several poses in the DFT code, 3 runs (120 atoms): 218 to 379 s each on 8 vCPUs (AMD EPYC, Intel Xeon).", "r²SCAN+rVV10 relaxation, 3 runs (120 atoms): 166 to 278 s each on 8 vCPUs (AMD EPYC).", "r²SCAN+rVV10 single point, 3 runs (120 atoms): 143 to 201 s each on 8 vCPUs (AMD EPYC, Intel Xeon).", "rev-vdW-DF2 and RPBE single points (120 atoms): 53 s on 8 vCPUs (AMD EPYC).", "HSE06 single point (120 atoms): 16 s on one H200.", "ωB97M-V single point (120 atoms): 22 s on one H200."]}